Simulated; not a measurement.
{"formula": "Cr3NiPt12", "space_group": "P4/mmm", "property": "electric field gradients and quadrupole couplings", "method": {"name": "r²SCAN", "program": "our DFT code", "known_error": "In our tests on 74 crystals, none a known magnet or with a U, 83 quadrupole couplings lay typically 10% from the measured ones, but small ones can be far off, and in four salts with nearly degenerate d orbitals Fe's Mössbauer splittings were mostly 1.6 to 3 times too large."}, "notes": ["The gradients are for atoms at rest. Vzz is the tensor's principal value of largest size. A coupling is the size of eQVzz/h, for the isotope's tabulated quadrupole moment Q (Stone, IAEA, INDC(NDS)-0833, 2021). A site's number counts its element's sites in the structure's order. The gradients are calculated with harder PAW data than usual, which can change the gradients at elements other than Pt by about a tenth.", "Spin–orbit coupling is left out, which can move the gradients at and beside Pt. In our tests it moved some heavy elements' by next to nothing, and Bi's in Bi₂Se₃ by over half.", "The gradients are those of the magnetic state, whose order, uneven filling of the orbitals or slight distortion can give a site a gradient or an asymmetry that the structure's symmetry forbids. Where it makes a site's atoms differ, the largest is given. An NQR line leaves out the hyperfine field of that order, which would split it.", "The remaining notes are on the crystal's structure and ground state.", "r²SCAN puts the magnetic metals Cr, Fe and Co too low in energy beside many of their compounds, so one that has been made can seem unstable, most of all where that element is among its competing phases.", "A non-collinear magnetic order, of which none was calculated, may be lower.", "r²SCAN can give a metal moments that are too large, or that the real one lacks, and can choose the wrong order."], "caution": "Some of these results are doubtful; see the notes after them.", "values": {"sites": {"Cr1": {"Vzz_1e21_V_per_m2": -0.11, "asymmetry": 0.0, "isotope": "53Cr", "quadrupole_coupling_size_MHz": 0.389, "highest_NQR_line_MHz": 0.195}, "Cr2": {"Vzz_1e21_V_per_m2": null}, "Ni": {"Vzz_1e21_V_per_m2": null}}}, "structure": {"cell": {"a": 3.892, "c": 15.544}, "sites": [["Cr", "1a", 0, 0, 0], ["Cr", "2g", 0, 0, 0.2528], ["Ni", "1b", 0, 0, 0.5], ["Pt", "1c", 0.5, 0.5, 0], ["Pt", "1d", 0.5, 0.5, 0.5], ["Pt", "2h", 0.5, 0.5, 0.2518], ["Pt", "4i", 0, 0.5, 0.1262], ["Pt", "4i", 0, 0.5, 0.3771]], "relaxed_in": "r²SCAN", "starting_structure": "a guess, made by putting other elements into another crystal's structure, and relaxing or resizing it with learned potentials"}, "ground_state": {"method": "r²SCAN", "program": "our DFT code", "energy_above_hull_meV_per_atom": 2, "magnetic_order": "antiferromagnetic"}, "notes_on_the_results": {"notes": ["In 10²¹ V/m², Vzz comes out as +0.13 (asymmetry 0.00) at Cr2 and −1.3 (asymmetry 0.00) at Ni. That isn't given as a value, since it changes much with the k-points.", "At Pt2, a coarser mesh of k-points changes the gradient by 16%.", "By Löwdin's projections, Pt1's d orbitals hold 8.98 electrons, and dxy + dx²−y² − (dxz + dyz)/2 − dz² is +0.06, with z along the axis of Vzz; Pt3's d orbitals hold 8.97 electrons, and dxy + dx²−y² − (dxz + dyz)/2 − dz² is +0.07, with z along the axis of Vzz; Pt4's d orbitals hold 8.98 electrons, and dxy + dx²−y² − (dxz + dyz)/2 − dz² is +0.07, with z along the axis of Vzz. These counts move charge from anions to cations, so they compare only between sites with like neighbours, and to about 0.03 electron. A positive imbalance makes Vzz more positive, but uneven p orbitals, which aren't counted, often outweigh it.", "The gradient at Pt1, Pt2, Pt3, Pt4 and Pt5 is what is left of large parts that cancel. In our repeats of gradients over 0.3 × 10²¹ V/m² that passed our other checks, our DFT code's and VASP's sizes differed by over a quarter at 3 of 36 sites of Pd and 12 of 55 of Pt.", "At Cr1, a coarser mesh of k-points may change the gradient by up to a quarter, or by 0.04 × 10²¹ V/m² where it is small."]}, "run_times": {"this_property": ["Our DFT code, r²SCAN single point with electric field gradients, 2 runs (32 atoms, spin-polarised, 800 eV cutoff): 6.8 min (128 k-points) and 15 min (256 k-points) on 16 vCPUs (Intel Xeon).", "Our DFT code, r²SCAN single point (32 atoms, 432 k-points, spin-polarised): 3.2 min on 16 vCPUs (AMD EPYC).", "Together these used 6.7 vCPU-hours."]}}